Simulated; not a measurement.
{"formula": "Cs3PuO4(OH)2·3H2O", "space_group": "C2/c", "property": "surface energy and band edges", "of": {"face": "(1 1 0)", "terminations": ["CsO, with O at 0.19 Å beneath it as cut", "H, with O at 0.18 Å and Cs at 1.02 Å beneath it as cut"]}, "method": {"name": "r²SCAN on a slab", "program": "dft"}, "notes": ["The cut breaks 19.1 Cs–O (3.07 to 3.50 Å) and 1.5 Pu–O (2.40 Å) bonds per nm², besides 1.5 H···O (1.98 Å) hydrogen bonds, for the two new faces together.", "The slab's two sides differ, so its energy and stress are their means, and any pair of numbers is in the order of the terminations.", "The slab is bare and stoichiometric. A learned potential (PET-OMat) chose its cut.", "The values leave out spin–orbit coupling.", "The remaining notes are on the crystal's structure and ground state.", "A partly filled 5f shell has several states in r²SCAN, and a calculation can end in one that is up to 0.1 eV per atom above the lowest, with another gap and another ranking of the magnetic orders.", "r²SCAN puts the filled 5f levels of plutonium too high and the empty ones too low, so the real gap may be much wider than r²SCAN's, as it was by 1.5 to 2 eV in our tests of three dioxides.", "With spin–orbit coupling a gap in r²SCAN is usually too narrow, so it needn't be nearer the real one than the gap without.", "r²SCAN can choose the wrong magnetic order, or give one to a crystal that really has none."], "caution": "Some of these results are doubtful; see the notes after them.", "structure": {"cell": {"a": 12.56, "b": 11.458, "c": 8.013, "beta": 92}, "sites": [["Cs", "4e", 0, 0.0645, 0.25], ["Cs", "8f", 0.1987, 0.4093, 0.4528], ["Pu", "4c", 0.25, 0.25, 0], ["O", "4e", 0, 0.5204, 0.25], ["O", "8f", 0.0714, 0.1832, 0.5829], ["O", "8f", 0.0782, 0.3424, -0.0067], ["O", "8f", 0.1869, 0.1237, 0.8844], ["O", "8f", 0.2223, 0.1805, 0.2032], ["H", "8f", 0.0137, 0.2419, 0.5644], ["H", "8f", 0.0304, 0.4263, 0.8382], ["H", "8f", 0.0594, 0.3843, 0.0929], ["H", "8f", 0.0971, 0.1875, 0.6986]], "relaxed_in": "r²SCAN", "starting_structure": "a measured one from the Crystallography Open Database", "slab": {"atoms": 126, "thickness_A": 25.4, "surface_cell": {"a": 8.01, "b": 8.5, "gamma": 88.5}}}, "values": {"mean_surface_energy_J_per_m2": null, "ionisation_energy_eV": null, "electron_affinity_eV": null}, "ground_state": {"method": "r²SCAN", "program": "dft", "energy_above_hull_meV_per_atom": 0, "magnetic_order": "ferromagnetic", "kind_of_order_is_decided_in_this_method": false}, "notes_on_the_results": {"notes": ["As cut, the slab has an electric field inside, from a polar cut or from charge that passes between its sides, and it wasn't relaxed. Another termination of this face needn't have one. Such a field tilts a slab's levels, and makes its energy depend on its thickness. So its figures are unreliable, and none is given as a value.", "The remaining notes are on the crystal's structure and ground state.", "The ground state's moments on plutonium are the spins alone, without the orbital moments that spin–orbit coupling brings. The real moments on plutonium, and their order, may be quite different, or they may vanish.", "The magnetic order is undecided, since the lowest states are too close to rank with confidence."], "on_the_method": {"known_error": "None applies, since it gives no value."}}, "run_times": {"this_property": ["The learned potential PET-OMat, first guess at the structure, which DFT may not use (42 atoms): 11 s on 4 vCPUs (AMD EPYC).", "The learned potential PET-OMat, screening and relaxations of candidate slabs, 6 runs: from 2.2 min (at most 96 atoms, 1 face) to 15 min (at most 200 atoms, 10 faces) on 16 vCPUs, summing to 38 min.", "r²SCAN relaxation in a fixed cell, 6 runs (4 k-points, spin-polarised, cell with vacuum): from 13 min (84 atoms, 12 steps) to 49 min (126 atoms, 9 steps) on 16 vCPUs, summing to 2.5 h.", "r²SCAN single point, 17 runs (spin-polarised): from 22 s (42 atoms, 3×3×3 k-mesh) to 21 min (126 atoms, 9 k-points, cell with vacuum) on 16 vCPUs, summing to 1.7 h.", "r²SCAN single point, 5 runs (126 atoms, spin-polarised, cell with vacuum): from 26 min (9 k-points) to 2.2 h (49 k-points) on 32 vCPUs (Intel Xeon), summing to 8.0 h.", "r²SCAN single point with band energies, 4 runs (spin-polarised): from 43 s (42 atoms, 18 k-points, bands at 1 k-point) to 20 min (126 atoms, 6 k-points, bands at 17 k-points, cell with vacuum) on 16 vCPUs, summing to 48 min.", "HSE06 single point with band energies, 2 runs (42 atoms, 18 k-points, bands at 2 k-points, spin-polarised): 5.4 to 11 min each on 32 vCPUs (Intel Xeon).", "PBEsol+U single point, 2 runs (42 atoms, 9 k-points, spin-polarised): 38 s each on 4 vCPUs (AMD EPYC).", "PBEsol+U search for the lowest filling of the orbitals (42 atoms, 9 k-points, spin-polarised, light settings): 28 s on 4 vCPUs (AMD EPYC).", "HSE06 single point, 3 runs (84 atoms, 4 k-points, spin-polarised, cell with vacuum): 2.2 to 2.6 h each on 32 vCPUs (Intel Xeon), summing to 7.0 h.", "r²SCAN single point, with its SCF unconverged (126 atoms, 9 k-points, spin-polarised, cell with vacuum): 63 min on 16 vCPUs (Intel Xeon).", "Together these used 597 vCPU-hours.", "These runs were for 6 cuts of its faces together."]}}